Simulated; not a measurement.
{"formula": "MgCd4S5", "space_group": "I-4", "property": "Raman spectrum", "method": {"name": "harmonic modes at Γ, from force constants by displacements in r²SCAN+rVV10, and Born charges and Raman tensors by perturbation theory in r²SCAN, with Placzek's formula for a powder's areas at 532 nm and 300 K, off resonance", "program": "The DFT code, with our own scripts for the modes, their symmetries and their areas", "known_error": "In our tests on 40 insulators, half of 110 measured Raman lines were met within 1.4%, and nine in ten within 7%; the line of largest area was the one that is measured strongest in 8 of 10 crystals (whose spectra we took from memory), and no efficiency was set against a measured one."}, "notes": ["Strongest means of largest area. Widths aren't calculated, and a narrow line may stand taller.", "Only a few kinds of bond are examined in naming a mode's motion, so it may also stretch others.", "Stability away from Γ wasn't calculated.", "The remaining notes are on the crystal's structure and ground state.", "The gap in r²SCAN+rVV10 is typically 20 to 30% too narrow, by our tests."], "caution": "Some of these results are doubtful; see the notes after them.", "values": {"lines_allowed_by_symmetry": 20, "strongest_line_cm-1": 83, "strongest_line_percent_of_area": 33, "strongest_line_efficiency_1e-9_per_cm_per_sr": 87, "total_efficiency_1e-9_per_cm_per_sr": 260, "lines": [{"frequency_cm-1": 59, "symmetry": "B", "area_percent_of_strongest": 5, "kinetic_energy_and_motion": "Cd 88%"}, {"frequency_cm-1": 59, "symmetry": "A", "area_percent_of_strongest": "<1", "kinetic_energy_and_motion": "Cd 88%"}, {"frequency_cm-1": 66, "symmetry": "E", "area_percent_of_strongest": 10, "kinetic_energy_and_motion": "Cd 86%"}, {"frequency_cm-1": 71, "symmetry": "A", "area_percent_of_strongest": 4, "kinetic_energy_and_motion": "Cd 89%"}, {"frequency_cm-1": 83, "symmetry": "E", "area_percent_of_strongest": 100, "kinetic_energy_and_motion": "Cd 75%, S 16%"}, {"frequency_cm-1": 96, "symmetry": "B", "area_percent_of_strongest": 34, "kinetic_energy_and_motion": "Cd 73%, S 17%"}, {"frequency_cm-1": 134, "symmetry": "A", "area_percent_of_strongest": 2, "kinetic_energy_and_motion": "Cd 98%"}, {"frequency_cm-1": 178, "symmetry": "B", "area_percent_of_strongest": 39, "kinetic_energy_and_motion": "Cd 39%, S 34%, Mg 27%"}, {"frequency_cm-1": 181, "symmetry": "E", "area_percent_of_strongest": 55, "kinetic_energy_and_motion": "Cd 38%, S 36%, Mg 26%"}, {"frequency_cm-1": 249, "symmetry": "E", "area_percent_of_strongest": 10, "kinetic_energy_and_motion": "S 80%, Cd 15%; stretches Cd–S"}, {"frequency_cm-1": 249, "symmetry": "B", "area_percent_of_strongest": 4, "kinetic_energy_and_motion": "S 79%, Cd 16%; stretches Cd–S"}, {"frequency_cm-1": 266, "symmetry": "A", "area_percent_of_strongest": 2, "kinetic_energy_and_motion": "S 88%; stretches Cd–S"}, {"frequency_cm-1": 273, "symmetry": "E", "area_percent_of_strongest": "<1", "kinetic_energy_and_motion": "S 93%; stretches Cd–S"}, {"frequency_cm-1": 278, "symmetry": "B", "area_percent_of_strongest": 6, "kinetic_energy_and_motion": "S 97%; stretches Cd–S"}, {"frequency_cm-1": 280, "symmetry": "A", "area_percent_of_strongest": 8, "kinetic_energy_and_motion": "S 95%"}, {"frequency_cm-1": 282, "symmetry": "B", "area_percent_of_strongest": 3, "kinetic_energy_and_motion": "S 87%; stretches Cd–S"}, {"frequency_cm-1": 290, "symmetry": "E", "area_percent_of_strongest": 7, "kinetic_energy_and_motion": "S 92%; stretches Cd–S"}, {"frequency_cm-1": 295, "symmetry": "A", "area_percent_of_strongest": 5, "kinetic_energy_and_motion": "S 92%; stretches Cd–S"}, {"frequency_cm-1": 345, "symmetry": "E", "area_percent_of_strongest": 3, "kinetic_energy_and_motion": "Mg 54%, S 46%; stretches Mg–S"}, {"frequency_cm-1": 347, "symmetry": "B", "area_percent_of_strongest": 2, "kinetic_energy_and_motion": "Mg 51%, S 49%; stretches Mg–S"}], "optical_modes_by_where_symmetry_allows_them": {"Raman": "6A", "Raman and infrared": "7B + 7E"}, "mean_electronic_permittivity": 5.04}, "structure": {"cell": {"a": 9.181, "c": 5.81}, "sites": [["Mg", "2a", 0, 0, 0], ["Cd", "8g", 0.1005, 0.2981, 0.5008], ["S", "2c", 0, 0.5, 0.25], ["S", "8g", 0.0966, 0.8053, 0.7585]], "relaxed_in": "r²SCAN+rVV10", "starting_structure": "a calculated one, made by putting other elements into a structure from the Materials Project or the Crystallography Open Database and relaxing it with the learned potential PET-OMat"}, "ground_state": {"method": "r²SCAN+rVV10", "program": "dft", "energy_above_hull_meV_per_atom": 14, "magnetic_order": "none"}, "notes_on_the_results": {"notes": ["For the three strongest lines, the sites with at least 15% of the kinetic energy are: Cd (75%) and S2 (15%) in the E line at 83 cm⁻¹; Cd (38%), S2 (36%) and Mg (26%) in the E line at 181 cm⁻¹; Cd (39%), S2 (32%) and Mg (27%) in the B line at 178 cm⁻¹. An element's sites are numbered in the structure's order.", "With a least direct gap of only 1.98 eV in r²SCAN+rVV10, the Raman strengths are rough, and in our test a gap of 1.2 eV gave ZnO the wrong strongest line. They grow fast as a gap narrows, so any error in the gap shows in them, and a laser of 2.33 eV that is near the real gap, or above it, gives other strengths, by resonance.", "Polar modes are given at their transverse frequencies, with only the Raman area that is scattered within about 15 cm⁻¹ of those. Their longitudinal and oblique waves scatter at other frequencies, up to 369 cm⁻¹, and are left out of the lines, the total and the shares."]}, "run_times": {"this_property": ["r²SCAN+rVV10 finite-difference Γ-point phonons with their ground state (10 atoms, 81 k-points): 60 s on 16 vCPUs (AMD EPYC).", "r²SCAN DFPT permittivity and Born charges with their ground state (10 atoms, 81 k-points, further k-points of its own for the field's response): 35 s on 16 vCPUs (AMD EPYC).", "r²SCAN DFPT Raman tensors and χ⁽²⁾ with their ground state (10 atoms, 4×4×4 k-mesh, 7×7×7 k-mesh for the density and further k-points of its own for the field's response): 5.0 min on 16 vCPUs (AMD EPYC).", "Together these used 1.8 vCPU-hours."]}}